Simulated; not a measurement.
{"formula": "LaZrZn17", "space_group": "R3m", "property": "relaxed structure and formation energy", "method": {"name": "r²SCAN", "program": "dft", "known_error": "On alloys and other crystals with few anions or none in our tests, it missed measured formation enthalpies by 0.05 eV per atom and volumes by 1.5% on average. Its competing phases and elements may have used any of our builds. Put on one zero, their energies agreed within 0.13 meV per atom in nine of ten, but about one magnetic run in fifty ended in another state."}, "notes": ["A learned potential took the relaxation's first steps, and DFT finished it. No distortion of lower symmetry was looked for, except any that an order of spins or orbitals brings, so the crystal may be unstable against one.", "The hull is built from a list of measured and predicted phases of these elements, in the same method. Most of those were relaxed by a learned potential and then loosely by DFT, which in a few left the potential's cell as it was.", "In our tests the cohesive energies of 22 transition metals missed by 0.4 eV per atom on average, and a compound carries its elements' errors in proportion.", "The states at the Fermi level are averaged over about 0.1 eV.", "A label such as Zn1 counts that element's sites, in the structure's order.", "Our list of phases has no other structure of this formula, so none was compared."], "structure": {"cell": {"a": 8.865, "c": 12.945}, "sites": [["La", "3a", 0, 0, 0.0005], ["Zr", "3a", 0, 0, 0.3324], ["Zn", "3a", 0, 0, 0.5596], ["Zn", "3a", 0, 0, 0.758], ["Zn", "9b", 0.1673, 0.8327, 0.1493], ["Zn", "9b", 0.1693, 0.8307, 0.4987], ["Zn", "9b", 0.1757, 0.8243, 0.8453], ["Zn", "18c", 0.0403, 0.3696, 0.331]], "relaxed_in": "r²SCAN", "before_relaxation": {"source": "a calculated one from the Alexandria database", "space_group": "R3m", "cell": {"a": 8.976, "c": 13.141}, "sites": [["La", "3a", 0, 0, 0], ["Zr", "3a", 0, 0, 0.3335], ["Zn", "3a", 0, 0, 0.5587], ["Zn", "3a", 0, 0, 0.7578], ["Zn", "9b", 0.1687, 0.8313, 0.1475], ["Zn", "9b", 0.1712, 0.8288, 0.4997], ["Zn", "9b", 0.1786, 0.8214, 0.8462], ["Zn", "18c", 0.0392, 0.3683, 0.3312]]}}, "values": {"formation_energy_eV_per_atom": -0.232, "energy_above_hull_meV_per_atom": 26, "cohesive_energy_eV_per_atom": 2.06, "band_gap_eV": 0.0, "states_at_fermi_level_per_eV_per_atom": 0.18, "unenhanced_sommerfeld_coefficient_mJ_per_K2_per_mol_of_atoms": 0.43, "density_g_per_cm3": 7.59, "volume_Å3_per_atom": 15.46, "magnetic_order": "none", "dimensions_of_bonding": 3, "is_polar": true, "nearest_neighbours_Å": {"Zn–Zn": 2.53, "Zr–Zn": 2.94, "La–Zn": 3.14}, "neighbours": {"La": "19 Zn at 3.14 to 3.36 Å", "Zr": "19 Zn at 2.94 to 3.49 Å", "Zn1": "13 Zn at 2.57 to 2.95 Å and 1 Zr at 2.94 Å", "Zn2": "13 Zn at 2.57 to 2.93 Å and 1 La at 3.14 Å", "Zn3": "9 Zn at 2.53 to 2.74 Å, 2 Zr at 3.21 and 3.49 Å and 1 La at 3.21 Å", "Zn4": "10 Zn at 2.53 to 2.72 Å, 1 La at 3.33 Å and 1 Zr at 3.38 Å [icosahedron]", "Zn5": "9 Zn at 2.53 to 2.93 Å, 1 Zr at 3.13 Å and 2 La at 3.34 and 3.36 Å [distorted icosahedron]", "Zn6": "10 Zn at 2.53 to 2.95 Å, 1 Zr at 3.11 Å and 1 La at 3.16 Å"}, "lowest_mixture_of_other_formulas": [{"formula": "LaZn13", "space_group": "Fm-3c", "share_of_atoms": 0.737, "formation_energy_eV_per_atom": -0.249, "structure_is_from": "the Materials Project"}, {"formula": "ZrZn4", "space_group": "Fm-3m", "share_of_atoms": 0.263, "formation_energy_eV_per_atom": -0.284, "structure_is_by_analogy": true}], "energy_above_that_mixture_meV_per_atom": 26}, "notes_on_the_results": {"notes": ["The formation energy is relative to double hcp La, ω-Zr (lower in r²SCAN than its usual form) and hcp Zn.", "No lower state came from starting with parallel or opposed spins."]}, "run_times": {"relaxation_and_ground_state": ["The learned potential PET-MAD, first guess at the structure, which DFT may not use (19 atoms): 12 s on 4 vCPUs (Intel Xeon).", "r²SCAN single point, 3 runs (19 atoms): from 25 s (112 k-points, light settings) to 31 s (128 k-points, light settings) on 4 vCPUs (Intel Xeon), summing to 85 s.", "r²SCAN single point, 6 runs: from 12 s (38 atoms, 4×4×4 k-mesh, spin-polarised, light settings) to 51 s (38 atoms, 64 k-points, spin-polarised, light settings) on 16 vCPUs, summing to 2.4 min.", "r²SCAN relaxation (19 atoms, 175 k-points, 5 steps): 32 s on 16 vCPUs (Intel Xeon).", "r²SCAN single point with band energies (19 atoms, 175 k-points, bands at 98 k-points): 58 s on 16 vCPUs (Intel Xeon).", "Together these used 68 vCPU-minutes."]}}